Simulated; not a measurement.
{"title": "Diffusion of Y through W₂C, by W vacancies", "series": ["Guests in W₂C, on the W site", "Y in conducting carbides, on a metal's site"], "method": "Plane-wave PAW DFT in our DFT code, in a neutral periodic cell of the ideal crystal, of fixed size, at 0 K, with no zero-point energy or spin–orbit coupling. The learned potential PET-OMat-S 1.0 proposed starting structures, and gives none of the values. r²SCAN relaxed them with quicker settings: a 2×2×2 k-mesh, a smearing of 0.2 eV, coarser grids, larger cores for a host's late metals, and plane waves that fade out around 390 eV. r²SCAN's energies are single points at those structures, on a 6×6×6 mesh (interpolated from a coarser one) with that cutoff at 390 eV and a search for lower electronic and magnetic states, and are extrapolated from a smearing of 0.1 eV to none. PBEsol, RPBE and optB86b-vdW gave single points on the coarse mesh, with spin only where r²SCAN has moments and with those structures stretched to each one's own lattice, and take r²SCAN's correction for the mesh.", "search": "The potential found 32 forms and tried 144 paths between them. r²SCAN then made 23 relaxations, screened the saddles that could matter by single points, and made 18 climbing-image elastic bands, from bent starts. No saddle's vibrations were calculated. The search allows one vacancy, within 5.3 Å of the guest, and at most one host atom on a wrong site, so it leaves out clusters of vacancies. This is diffusion through the perfect lattice, while in a real film grain boundaries are often much faster.", "definitions": "The migration barrier is the highest saddle of the lowest path found on which the guest can travel without end, over the defect's lowest form. The pair has to travel as a whole, so the vacancy must also get round the guest, or leave it and come back. A binding energy is positive where the two attract. The activation energies are the highest saddle over the lone guest on its site, with and without the cost of making the vacancy, and hold at low temperature while few guests are paired. But where a vacancy costs less than the binding energy, most guests on these sites are paired in equilibrium, so the one with equilibrium vacancies counts from the pair, and equals the migration barrier. Clusters aren't allowed for. A guest that prefers another sort of site has to pay that difference too. A removed host atom goes to a reservoir at either of two limits. Each is where the host meets that pure element (body-centred cubic W; diamond) or, if that comes first, where the other element's vacancies cost nothing. Each method has its own limits, which are named as in r²SCAN. These are outer bounds, which ignore antisites, the host's other compounds and any that the guest would form. A relaxation volume is by how much the defect would swell the crystal at a fixed shape (which the bulk modulus also assumes), and directions are on the conventional cell's three axes.", "known_errors": "Against measurements, the main method's activation energies with equilibrium vacancies, taken at a pure element's chemical potential or midway between the two and not at these records' narrower limits, were 51% off on average (2.25 eV, and at worst 101% too high, for Mo in MoSi₂) for 10 cases in TiC, ZrC, NbC, NiAl, MoSi₂, TiSi₂, CoSi₂ and TiN, and 9 were too high. That misses our mark for the values. The other functionals erred alike. The cell's size and the search's limits explain a part. The rest, which wasn't tested, is probably that real samples are off stoichiometry, and diffuse by clusters of defects or along boundaries. So diffusion in a real film may be many decades faster. The barrier wasn't checked apart from the other terms. In tests, a final mesh 1.6 times as dense moved 9 barriers by 0.01 eV on average (0.4% of their size, and 0.03 eV at most), and 21 vacancies' formation energies by 0.03 eV on average (1.4% of their size, and 0.13 eV at most). Cells of twice the size moved 14 barriers by 0.09 eV on average (3.0% of their size, and 0.39 eV at most), and 12 vacancies' formation energies by 0.07 eV on average (2.3% of their size, and 0.29 eV at most). VASP in our DFT code's place moved 7 barriers by 0.01 eV on average (0.3% of their size, and 0.02 eV at most), and 4 vacancies' formation energies by 0.01 eV on average (0.3% of their size, and 0.02 eV at most). The search can miss a lower path or form. Of 53 routes that a test searched again, twice as hard and with other potentials, 4 ended with a saddle or a resting form over 0.1 eV lower, and 2 with one that much higher, by up to 23% of the barrier. Binding energies are less sure in proportion. The denser mesh moved 7 of them by 0.03 eV on average (9% of their size, and 0.06 eV at most), and the larger cells moved 10 by 0.04 eV (10%, and 0.14 eV at most).", "host": {"name": "W₂C", "structure": "ε-Fe₂N type, a hexagonal metal with half its octahedral holes filled", "space_group": "P-31m (162)", "r²SCAN lattice constants, Å": [5.226, 5.226, 4.745], "r²SCAN bulk modulus, GPa": 352, "supercell": "108 sites, at least 11.48 Å from their images", "formation energy, eV per atom": {"r²SCAN": -0.03, "PBEsol": -0.08, "RPBE": -0.05, "optB86b-vdW": -0.07}, "r²SCAN mean Bader charges, e": {"W": 0.89, "C": -1.78}, "r²SCAN chemical potentials, in eV from the pure elements'": {"W-rich": {"W": 0.0, "C": -0.08}, "C-rich": {"W": -0.04, "C": 0.0}}}, "values": {"migration barrier, eV": {"r²SCAN": 3.28, "PBEsol": 3.4, "RPBE": 3.12, "optB86b-vdW": 3.25}, "vacancy's formation energy, eV": {"against pure W": {"r²SCAN": 1.42, "PBEsol": 1.89, "RPBE": 1.39, "optB86b-vdW": 1.73}, "W-rich": {"r²SCAN": 1.42, "PBEsol": 1.87, "RPBE": 1.37, "optB86b-vdW": 1.7}, "C-rich": {"r²SCAN": 1.38, "PBEsol": 1.76, "RPBE": 1.31, "optB86b-vdW": 1.63}}, "activation energy with equilibrium vacancies, eV": {"W-rich": {"r²SCAN": 4.26, "PBEsol": 4.91, "RPBE": 4.21, "optB86b-vdW": 4.58}, "C-rich": {"r²SCAN": 4.22, "PBEsol": 4.8, "RPBE": 4.16, "optB86b-vdW": 4.5}}, "binding energy of the lowest pair, eV": {"r²SCAN": 0.44, "PBEsol": 0.36, "RPBE": 0.27, "optB86b-vdW": 0.38}, "activation energy at a fixed concentration of vacancies, eV": {"r²SCAN": 2.84, "PBEsol": 3.04, "RPBE": 2.85, "optB86b-vdW": 2.88}, "r²SCAN binding energy of a pair 5.17 Å apart, partly with the quicker settings, eV": 0.02, "the path's highest hop that moves the guest": {"in which": "the guest moves 2.47 Å", "its top over the lowest pair, eV": {"r²SCAN": 1.76, "PBEsol": 1.76, "RPBE": 1.61, "optB86b-vdW": 1.73}}, "directions": "That barrier is for travel along [0 0 1] or any equivalent. A vacancy that goes further than 5.3 Å from the guest wasn't tried, and might open more directions at that barrier.", "migration barrier in all three dimensions (an upper bound), eV": {"r²SCAN": 3.56, "PBEsol": 3.47, "RPBE": 3.38, "optB86b-vdW": 3.34}, "agreement": "r²SCAN, PBEsol, RPBE and optB86b-vdW put the migration barrier from 3.12 to 3.40 eV, a spread of 9% of r²SCAN's value."}, "rates": {"about": "Each is log₁₀ of a rate in s⁻¹, as ν exp(−E/kT) with that functional's energy. ν is 3 THz, the frequency in a sine-shaped well of the limiting hop's r²SCAN height, length and mass. That leaves out the entropy and the number of equivalent hops, which can add two or more decades, and an error of 0.1 eV is 0.75 decades at 400 °C.", "one pair's passages over the highest saddle": {"100 °C": {"r²SCAN": -31.9, "PBEsol": -33.5, "RPBE": -29.6, "optB86b-vdW": -31.5}, "400 °C": {"r²SCAN": -12.1, "PBEsol": -13.0, "RPBE": -10.9, "optB86b-vdW": -11.9}, "800 °C": {"r²SCAN": -2.9, "PBEsol": -3.5, "RPBE": -2.2, "optB86b-vdW": -2.8}}}, "the lowest form, in r²SCAN": {"form": "The guest lies off the sites, 1.46 Å from the nearest. Empty sites: W (1.5 Å from the guest), W (1.5 Å from the guest).", "guest's nearest atoms' distances, Å": {"C": [2.55, 2.55, 2.68, 2.68, 2.68, 2.68], "W": [2.78, 2.78, 2.78, 2.78]}, "guest's Bader charge, e": 1.61, "guest's Bader volume, Å³": 12.9, "guest's moment, μB": 0.0, "relaxation volume, Å³": 0.3, "atoms around the guest (x y z from it, Å)": "C 1.27 2.21 -0.03; C -1.27 -2.21 0.02; C 1.27 -0.77 2.23; C -1.30 0.72 2.23; C -1.27 0.76 -2.23; C 1.29 -0.72 -2.23; W -2.37 -0.83 1.18; W 2.37 0.83 -1.19; W -0.46 2.47 -1.19; W 0.47 -2.47 1.18; W -2.20 2.26 1.17; W 3.06 -0.77 1.17; W -3.06 0.77 -1.17; W 2.20 -2.26 -1.17"}, "the highest saddle, in r²SCAN": {"on a hop in which": "an atom of W moves 2.92 Å", "that atom's nearest atoms' distances, Å": {"C": [2.04, 2.15, 2.4], "W": [2.49]}, "guest's nearest atoms' distances, Å": {"C": [2.27, 2.29, 2.3]}, "guest's Bader charge, e": 1.6, "guest's Bader volume, Å³": 12.6, "guest's moment, μB": 0.0, "relaxation volume, Å³": 7.2, "atoms around the guest (x y z from it, Å)": "C -0.80 -1.60 1.40; C 1.96 0.04 -1.18; C -0.92 1.60 -1.37; W 1.03 1.62 -2.27; W -2.52 1.58 0.08; W -1.60 -0.01 2.53; W 1.17 -1.48 -2.40; W 1.00 -1.51 2.48; W 0.10 3.07 0.06; W 0.18 -3.07 0.20; W -2.63 -1.61 0.31; W 1.04 1.60 2.51; W 2.82 -1.47 0.07; W 2.80 1.52 0.11; C -3.28 -0.11 -0.88"}, "path": {"about": "Energies here are r²SCAN's with the quicker settings, over form A, which is the lowest with the final ones. These hops can be repeated without end, and each round advances the guest by 4.75 Å along [0 0 1] on average.", "forms": {"A": {"energy, eV": 0.0, "form": "The guest lies off the sites, 1.46 Å from the nearest. Empty sites: W (1.5 Å from the guest), W (1.5 Å from the guest)."}, "B": {"energy, eV": 0.28, "form": "The guest is on a site of W, 0.24 Å from its centre. Empty site: W (2.7 Å from the guest)."}, "C": {"energy, eV": 0.42, "form": "The guest is on a site of W, 0.06 Å from its centre. Empty site: W (5.1 Å from the guest)."}, "D": {"energy, eV": 0.49, "form": "The guest is on a site of W, 0.16 Å from its centre. Empty site: W (2.9 Å from the guest)."}, "E": {"energy, eV": 2.78, "form": "The guest is on a site of W, 0.23 Å from its centre. Empty or shared sites: W (2.8 Å from the guest), W (5.0 Å from the guest). An atom of W (4.0 Å from the guest) lies off the sites, 2.1 Å from an atom of C."}, "F": {"energy, eV": 0.56, "form": "The guest is on a site of W, 0.06 Å from its centre. Empty site: W (5.2 Å from the guest)."}, "G": {"energy, eV": 0.45, "form": "The guest is on a site of W, 0.11 Å from its centre. Empty site: W (2.9 Å from the guest)."}}, "hops": [{"from": "B", "to": "C", "in which": "an atom of W moves 3.02 Å", "top, eV": 3.23}, {"from": "C", "to": "D", "in which": "an atom of W moves 2.82 Å", "top, eV": 2.44}, {"from": "D", "to": "E", "in which": "an atom of W moves 1.56 Å", "top, eV": 2.98}, {"from": "E", "to": "F", "in which": "an atom of W moves 1.56 Å", "top, eV": 2.87}, {"from": "F", "to": "G", "in which": "an atom of W moves 2.92 Å", "top, eV": 3.3}, {"from": "G", "to": "G", "in which": "the guest moves 2.76 Å", "top, eV": 1.2}, {"from": "G", "to": "F", "in which": "an atom of W moves 2.92 Å", "top, eV": 3.3}, {"from": "F", "to": "E", "in which": "an atom of W moves 1.56 Å", "top, eV": 2.87}, {"from": "E", "to": "D", "in which": "an atom of W moves 1.56 Å", "top, eV": 2.98}, {"from": "D", "to": "C", "in which": "an atom of W moves 2.82 Å", "top, eV": 2.44}, {"from": "C", "to": "B", "in which": "an atom of W moves 3.02 Å", "top, eV": 3.23}, {"from": "B", "to": "B", "in which": "the guest moves 2.47 Å", "top, eV": 1.72}]}, "run_times": ["r²SCAN relaxation of the perfect supercell, in our DFT code (108 atoms): 67 s on 16 vCPUs (AMD EPYC).", "r²SCAN single points at the full cutoff, on the fine mesh with a search for lower electronic states, and on the coarse mesh, in our DFT code, 2 runs (107 to 108 atoms): 390 to 398 s each on 32 vCPUs (AMD EPYC, Intel Xeon).", "single points in PBEsol, RPBE, optB86b-vdW, in our DFT code, 2 runs (107 to 108 atoms): 149 to 164 s each on 8 vCPUs (AMD EPYC).", "relaxations of a reference crystal or molecule in each functional, in our DFT code, 8 runs (1 to 9 atoms): 4 to 70 s each on 8 vCPUs (AMD EPYC, Intel Xeon).", "a search for forms and paths with the learned potential PET-OMat-S 1.0, which only proposes structures (107 atoms): 958 s on 8 vCPUs (Intel Xeon).", "a stretch of the search for the lowest path, which is many r²SCAN relaxations and elastic bands, in our DFT code (107 atoms): 352 s on one H100.", "r²SCAN single points at the full cutoff, on the fine mesh with a search for lower electronic states, and on the coarse mesh, in our DFT code, 7 runs (107 to 108 atoms): 27 to 47 s each on one H100.", "single points in PBEsol, RPBE, optB86b-vdW, in our DFT code, 2 runs (107 to 108 atoms): 10 to 43 s each on one H100.", "a search for single sites' forms with the learned potential PET-OMat-S 1.0, which only proposes structures, 2 runs (107 to 108 atoms): 67 to 412 s each on 4 vCPUs (AMD EPYC).", "r²SCAN relaxations of one site, in our DFT code, 2 runs (107 to 108 atoms): 165 to 577 s each on 8 vCPUs (AMD EPYC, AMD EPYC 9755)."]}